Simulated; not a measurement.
{"material": "amorphous Hf₃₈La₃₃Si₂₉ oxide", "nominal_atomic_percent": {"Hf": 13.4, "La": 11.64, "O": 64.73, "Si": 10.23}, "how_its_cells_were_made": "The learned potential PET-MAD-S 1.6 cooled 6 melts of about 101 atoms (starting temperature 4500 K) at 98 to 99 K/ps, with its pressure corrected to DFT's, to 45% of their starting temperature, and then to 300 K in a few ps. VASP, in r²SCAN+rVV10 without spin, then relaxed each glass's atoms and volume at 0 K. Springs kept the hot anions from pairing. So fast a quench leaves more disorder than a real glass has, and the composition may really crystallise or unmix.", "cell": "Number 3 of 6. One cell's values scatter about the glass's.", "atoms_in_the_cell": {"Hf": 13, "La": 12, "O": 66, "Si": 11}, "structure": {"method": "A learned potential's quench, last relaxed in r²SCAN+rVV10 by our DFT code.", "cubic_cell_side_angstrom": 11.262, "positions_angstrom": {"Hf": [[6.45, 6.05, 2.85], [0.15, 10.92, 3.23], [0.22, 10.44, 10.74], [5.61, 8.21, 4.85], [3.22, 2.25, 2.31], [4.82, 4.22, 4.89], [5.4, 11.12, 3.31], [6.53, 3.09, 2.31], [9.8, 7.8, 10.06], [6.24, 2.13, 8.11], [0.08, 3.06, 2.41], [4.99, 0.76, 11.09], [9.28, 3.4, 7.18]], "La": [[8.43, 10.8, 8.63], [0.19, 9.4, 6.8], [3.57, 6.79, 8.47], [8.41, 0.61, 0.79], [6.37, 8.12, 10.33], [4.95, 4.67, 11.0], [8.51, 8.62, 2.18], [10.3, 5.99, 4.59], [2.4, 2.74, 9.1], [0.99, 5.4, 11.22], [3.68, 8.76, 1.21], [1.15, 2.15, 5.44]], "O": [[5.33, 2.43, 6.14], [2.87, 4.78, 10.18], [1.41, 1.34, 2.84], [4.82, 5.08, 6.77], [10.75, 7.72, 2.86], [10.5, 9.5, 9.19], [6.48, 1.91, 0.71], [2.95, 1.74, 6.9], [6.47, 9.48, 8.32], [4.16, 7.23, 10.69], [3.84, 9.53, 8.69], [7.19, 7.64, 3.87], [3.19, 3.3, 4.2], [1.75, 3.63, 1.58], [4.08, 0.28, 4.88], [10.24, 2.2, 0.87], [11.1, 2.75, 7.19], [9.2, 7.82, 5.94], [5.89, 5.98, 9.01], [6.87, 9.93, 5.06], [9.47, 10.13, 3.9], [4.08, 0.23, 1.82], [4.93, 3.05, 9.21], [0.78, 10.87, 5.1], [6.97, 6.52, 6.67], [9.21, 10.47, 6.5], [8.01, 0.86, 4.86], [9.07, 6.51, 0.18], [7.13, 4.02, 7.72], [6.28, 7.29, 1.32], [11.01, 6.41, 9.12], [7.1, 10.71, 2.31], [10.43, 1.52, 3.81], [5.05, 4.54, 2.1], [4.68, 8.74, 6.55], [4.71, 9.19, 3.41], [0.21, 4.02, 4.12], [0.33, 6.89, 6.3], [0.13, 3.35, 10.02], [4.94, 6.31, 4.29], [8.36, 2.41, 2.77], [1.6, 7.86, 8.19], [8.25, 1.79, 7.82], [3.88, 2.46, 0.44], [7.53, 4.55, 1.07], [9.33, 5.44, 7.01], [3.55, 0.63, 9.64], [1.38, 9.49, 2.34], [10.48, 10.7, 1.3], [2.19, 9.84, 10.74], [11.23, 8.36, 0.29], [9.02, 3.27, 5.24], [5.13, 0.21, 7.27], [8.58, 6.04, 2.74], [6.64, 4.26, 4.08], [8.44, 9.24, 10.94], [5.22, 1.97, 3.24], [8.48, 7.52, 8.57], [6.56, 0.8, 9.64], [10.03, 0.78, 10.07], [5.24, 10.03, 11.2], [1.8, 5.24, 7.84], [10.39, 4.7, 1.5], [1.8, 7.04, 1.53], [1.4, 10.81, 8.49], [1.09, 1.08, 10.88]], "Si": [[0.64, 8.12, 1.82], [8.93, 5.36, 1.3], [8.92, 2.02, 4.23], [8.4, 10.53, 5.09], [0.77, 6.47, 7.81], [4.27, 1.17, 6.17], [2.72, 10.53, 9.35], [6.23, 5.35, 7.56], [8.55, 6.9, 7.05], [11.0, 1.97, 10.72], [5.08, 9.85, 7.66]]}}, "density": {"method": "The volume that VASP's r²SCAN+rVV10 gave after the learned potential's quench.", "known_error": "It was 4% from the measured density (root mean square) in 45 oxide glasses and dense films.", "g_per_cm3": 6.22}, "thermal_conductivity": {"method": "Calculated by the harmonic theory of Allen and Feldman, in r²SCAN+rVV10 without spin, by our plane-wave PAW DFT code. That relaxed the cell's atoms again at its volume, to 0.003 eV/Å, and found its force constants by perturbation theory, at 500 eV and Γ. They were interpolated to 4×4×4 wavevectors, with the long-ranged forces of the Born charges. A mode's diffusivity sums its couplings to the others by the heat flux, and we gave that sum's delta function a Gaussian's standard deviation of 1.1 meV, which is four spacings of the lower half of the modes. The modes have Bose–Einstein statistics, and the structure is frozen at every temperature. Anharmonicity, the long free paths of sound waves, any electrons' heat and a film's interfaces are left out.", "known_error": "It usually reads low, and it failed its check on films. For about 55 bulk oxide glasses at room temperature, it gave a median 0.8 of the measured value, and 0.65 to 1.1 for eight in ten. About a quarter of those were measured as diffusivities, which we multiplied by our own heat capacities. For 19 oxide and nitride films the median was 0.8 too, but that range was 0.5 to 1.6, and it predicted the changes between one laboratory's films no better than assuming none. In–Zn and In–Ga–Zn oxides read 0.45 to 0.75, and no oxide of Hf or Zr could be checked. Other temperatures are nearly unchecked, and the cold values can be much lower still, as Si₃N₄'s was at 100 K.", "cautions": ["Some of these results are doubtful; see the notes after them."], "at_300_k_w_per_m_k": 0.663, "along_x_y_and_z_at_300_k_w_per_m_k": [0.654, 0.679, 0.657], "by_temperature_w_per_m_k": {"100 K": 0.366, "150 K": 0.481, "200 K": 0.564, "250 K": 0.622, "300 K": 0.663, "400 K": 0.716, "500 K": 0.746, "600 K": 0.765}, "notes_on_the_results": {"cautions": ["In this cell, some interpolated modes away from Γ are imaginary, and are left out."]}}, "dielectric_response": {"method": "Perturbation theory in r²SCAN+rVV10 by our DFT code, on a shifted 2×2×2 mesh, with the ions' part from the harmonic modes at Γ. One soft mode can dominate that part in a cell.", "known_error": "These weren't themselves checked against measurements. In 356 oxide cells both constants were a median 2% above those of a method in VASP, whose static constant erred by about 25% against measured oxides. That one was 1.6 to 1.8 times too high for five of nine films with much La or Zr, and only 0.4 to 0.6 of the four highest measured constants, those of Nb₂O₅, SrTa₂O₆, LaLuO₃ and a bismuth borate.", "electronic_dielectric_constant": 3.62, "static_dielectric_constant": 17.3, "mean_born_charges_e": {"Hf": 4.69, "La": 4.14, "O": -2.23, "Si": 3.32}}, "run_times": ["r²SCAN+rVV10 relaxation, perturbation theory with a field and Allen–Feldman sums in our DFT code (102 atoms): 705 s on 16 vCPUs (AMD EPYC)."]}